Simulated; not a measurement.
{"formula": "Sr2Pb2HoCu3O8", "space_group": "P2_1/c", "property": "magnetic ground state among collinear orders", "method": {"name": "r²SCAN", "program": "our DFT code", "known_error": "On insulators without a U in our tests, it told rightly whether a magnet has a net moment or is an antiferromagnet in 124 of 135, missed measured ordered moments by 0.4 μB on average, and gave an order to 9 of 22 that really have none. Its competing phases and elements may have used any of our builds. Put on one zero, their energies agreed within 0.13 meV per atom in nine of ten, but about one magnetic run in fifty ended in another state."}, "notes": ["The moments are spins alone, and a site's is that within a sphere whose radius is about 0.4 of its atom's shortest bond.", "A label such as Cu2 counts that element's sites, in the structure's order.", "The values with spin–orbit coupling rest on a further run, with no atom moved and the spins started along c. All the others leave it out. That run, and the one without it on the same k-points, are VASP's in r²SCAN, since our DFT code can't add it with our PAW files that hold 4f electrons in the core. VASP's hold them there too.", "Ho is calculated as trivalent, with its 4f electrons held in the core, so their moment and levels are left out. Its PAW file is pslibrary's, regenerated with an added f projector that was set by agreement with VASP.", "r²SCAN binds monovalent Cu in oxides too weakly against divalent Cu and the metal, by about 0.1 eV for each Cu atom in our test against measurement. So it makes Cu₂O unstable against CuO and Cu, though the real one is stable.", "The ground state's values with spin–orbit coupling are our DFT code's without it, plus the changes that VASP finds in r²SCAN, since our DFT code can't add it with our PAW files that hold 4f electrons in the core."], "caution": "Some of these results are doubtful; see the notes after them.", "values": {"magnetic_order_without_4f_moments": "antiferromagnetic", "kind_of_order_is_decided_in_this_method": true, "net_moment_without_4f_moments_μB_per_formula_unit": 0.0, "site_moments_without_4f_moments_μB": {"Cu2": [0.5, -0.5]}, "with_spin_orbit": {"sizes_of_spin_moments_without_4f_moments_μB": {"Cu": {"from": 0.0, "to": 0.5}}}, "without_it_on_the_same_k_points": {"sizes_of_spin_moments_without_4f_moments_μB": {"Cu": {"from": 0.0, "to": 0.5}}}, "list_of_orders": [{"order": "the ground state's order (spins opposed in all of the Cu2–Cu2 pairs at 3.21 Å, all at 3.81 Å and all at 12.51 Å)", "energy_meV_per_magnetic_atom": -69}, {"order": "spins opposed in all of the Cu2–Cu2 pairs at 3.21 Å, all at 3.81 Å and none at 12.51 Å", "energy_meV_per_magnetic_atom": -69}, {"order": "spins opposed in none of the Cu2–Cu2 pairs at 3.21 Å, all at 3.81 Å and none at 12.51 Å", "energy_meV_per_magnetic_atom": -59}, {"order": "no moments", "energy_meV_per_magnetic_atom": 0}]}, "structure": {"cell": {"a": 15.704, "b": 5.412, "c": 5.372, "beta": 90.47}, "sites": [["Sr", "4e", 0.2196, 0.001, 0.0063], ["Pb", "4e", 0.3876, 0.0056, 0.4957], ["Ho", "2a", 0, 0, 0], ["Cu", "2b", 0.5, 0, 0], ["Cu", "4e", 0.1023, 0.5004, 0.0026], ["O", "4e", 0.0903, 0.7501, 0.2522], ["O", "4e", 0.092, 0.25, 0.2522], ["O", "4e", 0.2498, 0.5083, 0.0063], ["O", "4e", 0.3856, 0.0678, 0.0511]], "relaxed_in": "r²SCAN", "starting_structure": "a calculated one from the Open Quantum Materials Database"}, "ground_state": {"method": "r²SCAN", "program": "our DFT code", "energy_above_hull_meV_per_atom": 7}, "notes_on_the_results": {"notes": ["By their coarse meshes of k-points, the list's energies can be several meV off.", "Spins are opposed in all of the Cu2–Cu2 pairs at 3.21 Å and in all at 3.81 Å. The spins form alternating (210) layers, 2.2 Å apart. The pairs that O bridges at over 140° are Cu–O–Cu at 3.81 Å (169 to 170°), all opposed.", "This is the lowest state found from 11 collinear starts. The list's distances and energies, per magnetic atom, are from rougher runs with fewer k-points, on the structure relaxed from parallel spins. With the two compared states relaxed and with the full k-points, this state lies 72 meV per magnetic atom below the state without moments. In the list, the state at 0 is a metal. The atoms that count as magnetic here are 2/3 of the Cu.", "The ground state's band edges weren't searched for again with spin–orbit coupling, so its gap with that may be too wide.", "Without a U, the gap in r²SCAN of a compound with moments on an open d shell can be several times too narrow."]}}